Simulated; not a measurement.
{"formula": "Sc2Co3Si5", "space_group": "C2/c", "property": "Bader charges", "method": {"name": "r²SCAN, with Bader's analysis of the density", "program": "our DFT code", "known_error": "In our tests on over 100 crystals, our DFT code's and VASP's mean charges of an element differed by 0.01 e in the median, and by about 0.3 e at most, in perchlorates, where our DFT code's match a calculation with all the electrons."}, "notes": ["Sites are numbered by element in the order of the structure's list, and are given only where an element's atoms differ by 0.05 e or more.", "A Bader charge is not an oxidation state: in a salt it's usually smaller, and in an alloy it also counts how the atoms share the space.", "Our own script averages the atoms' charges, and gives any maximum of the density on a bond between two like atoms of a non-metal or metalloid to those atoms.", "Electrons between the atoms, as in an electride, count as an atom's unless the density has a maximum there.", "The remaining notes are on the crystal's structure and ground state.", "r²SCAN can give a metal moments that are too large, or that the real one lacks, and can choose the wrong order."], "caution": "The crystal's structure or ground state is in some doubt; see the notes after the results.", "structure": {"cell": {"a": 10.365, "b": 11.144, "c": 5.315, "beta": 118.02}, "sites": [["Sc", "8f", 0.2314, 0.1402, 0.2346], ["Co", "4e", 0, 0.5024, 0.25], ["Co", "8f", 0.0961, 0.1401, 0.6283], ["Si", "4e", 0, 0.0145, 0.25], ["Si", "4e", 0, 0.2729, 0.25], ["Si", "4e", 0, 0.7094, 0.25], ["Si", "8f", 0.1697, 0.4042, 0.1698]], "relaxed_in": "r²SCAN", "starting_structure": "a calculated one from the Materials Project"}, "values": {"mean_charges_e": {"Sc": 1.59, "Co": -0.96, "Si": -0.06}, "charges_of_unlike_sites_e": {"Co1": -0.54, "Co2": -1.17, "Si1": 0.3, "Si2": -0.21, "Si3": 0.02, "Si4": -0.21}, "mean_basin_volumes_Å3": {"Sc": 10.5, "Co": 14.1, "Si": 14.4}}, "ground_state": {"method": "r²SCAN", "program": "our DFT code", "energy_above_hull_meV_per_atom": 0, "magnetic_order": "antiferromagnetic", "kind_of_order_is_decided_in_this_method": false}, "notes_on_the_results": {"notes": ["The remaining notes are on the crystal's structure and ground state.", "The crystal's relaxation began in space group Ibam with 20 atoms in the primitive cell, and didn't keep that symmetry.", "The magnetic order is undecided, since the lowest states are too close to rank with confidence."]}, "run_times": {"this_property": ["Our DFT code, r²SCAN single point with Bader charges (40 atoms, 180 k-points, spin-polarised): 6.3 min on 16 vCPUs (Intel Xeon)."]}}